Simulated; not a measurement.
{"title": "Electromigration: the electrons' wind on Ni as it jumps into a vacancy of NiSi2", "method": "Plane-wave PAW DFT, at 570 eV with a Fermi–Dirac smearing of 0.1 eV and no spin–orbit coupling, in a cell of 81 sites at the cold lattice. r²SCAN relaxed this named jump's ends, from shaken starts, and its path, by a nudged elastic band of five images that also tried three routes to the side, and searched its start and top for lower electronic states. Other routes through the crystal weren't searched here. On a spline through that band, and with no further relaxation, 19 images gave self-consistent Hamiltonians on 5×5×5 k-points, which the program projected on s, p and d orbitals on 2×2×2. The highest energy is that of a parabola through the top three. The wind is from our own script, and not from that program. It sets each Hamiltonian into the infinite crystal, solves for the scattered waves at the Fermi level (broadened by 0.06 eV) to all orders, fills them as a current would with one relaxation time for all, and sums their work on the atom and its yielding neighbours. Between images it interpolates the Hamiltonians by a cubic, and takes more points of that wherever the force peaks. PBEsol, RPBE and LAK take the same path, scaled to each one's own volume of the crystal, and start from the same spin state. This is a jump in the bulk, whereas atoms in a thin line mostly move along its boundaries and faces. LAK's energies aren't given.", "our tests": "From cells of 64 sites to ones of 108 or 125, r²SCAN's K changed by 1 to 11% for the own atoms of Al, Cu and Mo, by 9 µΩ·cm (over half of a value near zero) for Rh's, and by 40% for Ni in NiAl. From about 100 sites to twice as many, it changed by 7% for that jump and by 4% for one of Al in CuAl2. Twice as many images changed it by 2% or less for Mn in Cu and Nb in Al3Nb, by 3 and 12 µΩ·cm (17% and nearly all, of values near zero) for Ir in IrAl and Rh in RhSi, and by 6 to 48% for Co in Cu, Rh, Ir, W and Co2Si, whose electronic state seems to switch on the way. A band of 11 images changed it by at most 5% in five crooked jumps, and twice the broadening raised Mo's by 11%. On unrelaxed jumps in PBEsol, a rough second route through the program's own linear response gave the force at the top within about 15% in Cu and Al and 35% in Mo. The single relaxation time is untested, and matters most where electrons and holes nearly cancel.", "lab check": "This method missed its lab check. Against 14 firmly measured effective charges times resistivities, nearly all in noble or simple metals, the main method had the wrong sign in 1 (sodium, whose cold cell distorted), and erred by a factor of 1.7 on average, with a wrong sign counted as tenfold. Against 14 less certain ones it had the wrong sign in 4, and the factor was 3.3. In transition metals its sign was wrong in 3 of 4. Most measurements include the direct force, and laboratories differ severalfold. We found none for Ru, Mo, Rh, Ir, W or a compound.", "host": {"formula": "NiSi2", "structure": "fluorite", "space group": "Fm-3m (225)", "a, b and c in r²SCAN, Å": [5.386, 5.386, 5.386], "note": "By our own energies silicon separates from this compound before it reaches its exact composition. Even beside silicon, Ni would occupy more than 2% of the Si sites at 400 °C in r²SCAN and RPBE, though not in PBEsol, so the real crystal may never be dilute in its defects."}, "jump": {"sites": "from the Ni site to another", "length, Å": 3.81, "in units of a, b and c": [0.0, 0.5, 0.5], "its path, in r²SCAN": "With its copies this jump leads through the whole crystal. The path bends 1.4 Å off the straight line. It passes through a well 0.4 eV deep, and so is really more than one hop."}, "result": {"about": "K is the current's work over the whole jump, divided by the jump's length, the charge e and the current density. It's negative where the atom is pushed along the electrons' flow, towards the anode, and K over the metal's resistivity is the wind's part of this jump's effective charge Z*. The field's direct force isn't in it. An element's measured Z* combines all the jumps that carry it through the crystal, and a solute's also has the flow of vacancies around it.", "the wind's coefficient K, in µΩ·cm, for a current along the jump": {"r²SCAN": -237, "PBEsol": -222, "RPBE": -224, "LAK": -246}, "K with the Fermi level 0.05 eV lower and higher, in r²SCAN": [-233, -241], "direction": "As calculated, with the current along the jump, the wind pushes it along the electrons' flow in each method, and their range is 10% of their mean. K's real sign may be the opposite, since this method often had the wrong sign against the few, uncertain measurements in transition metals. This record's doubts may reach the sign too.", "the size of its mean force at 10 MA/cm², in r²SCAN, eV/µm": 0.24, "the highest energy over the start, with no current, eV": {"r²SCAN": 3.42, "PBEsol": 3.17, "RPBE": 2.83}, "rates": {"about": "The common logarithm of (kT/h) exp(−E/kT), per second, for this jump once the vacancy is there, with the highest energy as E. The prefactor is assumed, so it may be a power of ten or two off. In our tests, larger cells changed such barriers by up to 7%, or by up to about 2.5 powers of ten at 105 °C.", "105 °C": {"r²SCAN": -32.7, "PBEsol": -29.4, "RPBE": -24.8}, "400 °C": {"r²SCAN": -12.5, "PBEsol": -10.6, "RPBE": -8.0}}}, "along the path, in r²SCAN": {"the atom's progress along the jump at each image, Å": [0.01, 0.14, 0.28, 0.46, 0.68, 0.93, 1.19, 1.43, 1.66, 1.89, 2.12, 2.36, 2.61, 2.86, 3.11, 3.33, 3.52, 3.66, 3.8], "energy at each image, eV": [0.0, 0.1, 0.41, 0.98, 1.96, 2.97, 3.4, 3.3, 3.07, 2.95, 3.04, 3.28, 3.4, 3.01, 2.02, 1.03, 0.43, 0.11, 0.0], "K in each stretch between images, µΩ·cm": [-76, -86, -143, -309, -591, -640, -303, 54, 203, 182, 39, -288, -635, -618, -328, -146, -84, -72], "its nearest atoms in r²SCAN, Å": {"at the start": ["4 Si at 2.33", "2 Si at 2.34", "2 Si at 2.36"], "at the top": ["2 Si at 2.12", "2 Si at 2.19"]}, "the whole defect's resistivity, µΩ·cm per at.%": {"by our script, with Ziman's formula, along the jump": {"at the start": 19.8, "at the middle image": 39.1}, "at the start, as a mean over directions": {"by that formula": 19.9, "by the program's own solver, in r²SCAN": 17.7}}}, "doubts": ["Some of these results are doubtful; see the notes after them."], "series": ["The electrons' wind on the host atoms in conductors for wiring"], "structures, in r²SCAN": {"crystal": {"primitive vectors, Å": [[0.0, 2.6932, 2.6932], [2.6932, 0.0, 2.6932], [2.6932, 2.6932, 0.0]], "atoms, Å": ["Ni 0 0 0", "Si 1.3466 1.3466 1.3466", "Si 4.0397 4.0397 4.0397"], "supercell, in primitive vectors": [[3, 0, 0], [0, 3, 0], [0, 0, 3]]}, "the jump's two sites, Å": [[0.0, 0.0, 0.0], [0.0, 2.6932, 2.6932]], "the atom and its nearest at the start, from its first site": ["Ni 0 0.006 0.007", "Si -1.345 -1.34 1.348", "Si 1.344 1.347 -1.339", "Si -1.345 1.348 -1.341", "Si 1.344 -1.342 1.35", "Si 1.346 -1.345 -1.347", "Si -1.346 -1.348 -1.346", "Si 1.279 1.414 1.412", "Si -1.28 1.411 1.414", "Ni -2.685 0.009 2.693", "Ni 2.683 2.694 0.011", "Ni 2.684 0.009 2.694", "Ni -2.685 2.694 0.01", "Ni -2.691 -2.696 0.003", "Ni 2.691 -2.695 0.004", "Ni -2.691 0.003 -2.695", "Ni 2.691 0.004 -2.695", "Ni 0.001 -2.705 2.694", "Ni -0.002 2.694 -2.704", "Ni 0 -2.7 -2.701"], "the atom and its nearest at the top, from its first site": ["Ni 0 2.469 1.151", "Si 1.488 0.978 1.37", "Si -1.489 0.978 1.364", "Si 1.296 4.235 1.265", "Si -1.298 4.234 1.261", "Ni 2.513 2.643 0.045", "Ni -2.516 2.644 0.037", "Si 1.196 1.335 -1.347", "Si -1.197 1.336 -1.352", "Si 1.381 1.436 3.939", "Si 1.313 4.082 -1.383", "Si -1.313 4.082 -1.386", "Si -1.384 1.438 3.942", "Ni 0 5.609 -0.139", "Si 1.31 3.904 4.016", "Si -1.313 3.898 4.019", "Ni 0.001 2.792 -2.821", "Si -1.394 -1.361 1.297", "Si 1.394 -1.363 1.298"]}, "notes_on_the_results": {"doubts": ["Even the cell's outer half moves by 0.08 Å (rms), so the strain fills the cell. "]}, "run_times": ["r²SCAN relaxation of the perfect crystal (3 atoms): 9 s on 8 vCPUs (AMD EPYC).", "r²SCAN relaxations and nudged elastic band in the DFT code (80 atoms): 2,030 s on 16 vCPUs (AMD EPYC).", "r²SCAN single points along a jump, with their models in local orbitals, in the DFT code (80 atoms): 9,570 s on 16 vCPUs (Intel Xeon).", "PBEsol stresses of the perfect crystal, for its volume, in the DFT code (3 atoms): 7 s on 8 vCPUs (AMD EPYC).", "PBEsol single points along a jump, with their models in local orbitals, in the DFT code (80 atoms): 4,177 s on 16 vCPUs (Intel Xeon 6975P-C).", "RPBE stresses of the perfect crystal, for its volume, in the DFT code (3 atoms): 7 s on 8 vCPUs (AMD EPYC).", "RPBE single points along a jump, with their models in local orbitals, in the DFT code (80 atoms): 11,039 s on 16 vCPUs (Intel Xeon).", "LAK stresses of the perfect crystal, for its volume, in the DFT code (3 atoms): 10 s on 8 vCPUs (AMD EPYC).", "LAK single points along a jump, with their models in local orbitals, in the DFT code (80 atoms): 5,243 s on 16 vCPUs (Intel Xeon 6975P-C).", "r²SCAN residual resistivity in the DFT code (80 atoms): 99 s on 16 vCPUs (AMD EPYC)."]}